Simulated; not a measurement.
{"formula": "LiDyP4O12", "space_group": "C2/c", "property": "surface energy and band edges", "of": {"face": "(0 0 1)", "termination": "half a plane of O, with O at 0.98 Å, half a plane of O at 1.26 Å and P at 1.40 Å beneath it as cut"}, "method": {"name": "r²SCAN on a slab, with HSE06 for the band edges that are marked so", "program": "our DFT code", "known_error": "In our tests on ten faces, ionisation energies were on average 0.4 eV off in HSE06 and 0.8 in r²SCAN, and up to 1.1 and 1.7 too low (MgO), and seven faces' affinities 0.3 and 0.4 eV off on average, and up to 0.9 and 1.2; the surface energy is untested."}, "notes": ["The band edges are the crystal's own, and leave out the face's states in the gap.", "The cut isn't flat, but goes round some atoms.", "The cut breaks 7.0 Dy–O (2.34 to 2.40 Å) and 3.5 Li–O (1.96 Å) bonds per nm², besides 3.5 Li–O (2.69 Å) contacts, for the two new faces together.", "The band edges leave out the 4f levels of Dy, which may really lie in the gap and set the ionisation energy or the affinity.", "The slab is bare and stoichiometric. A learned potential (PET-OMat) chose its cut and starting positions, from which r²SCAN relaxed it, with its middle held. A reconstruction may have been missed.", "The remaining notes are on the crystal's structure and ground state.", "Dy is calculated as trivalent, with its 4f electrons held in the core, so their moment and levels are left out. Its PAW file is pslibrary's, regenerated with an added f projector that was set by agreement with VASP.", "The gap in r²SCAN is usually too narrow, but the 4f levels that are left out, above all Pr's and Tb's, can really lie inside a wide gap, and make the real one narrower still."], "caution": "Some of these results are doubtful; see the notes after them.", "values": {"surface_energy_J_per_m2": 0.8, "ionisation_energy_eV": 10.12, "electron_affinity_eV": 3.21, "ionisation_energy_hse06_eV": 11.03, "electron_affinity_hse06_eV": 2.92, "gap_at_face_eV": 5.14, "filled_surface_states_above_valence_top_eV": 1.67, "empty_surface_states_below_conduction_bottom_eV": 0.11, "tensile_surface_stress_averaged_over_directions_N_per_m": 0.8, "outer_atoms_move_out_from_slab_middle_A": {"O": 0.29}}, "structure": {"cell": {"a": 16.247, "b": 7.015, "c": 9.567, "beta": 126.1}, "sites": [["Li", "4e", 0, 0.207, 0.25], ["Dy", "4e", 0, 0.7037, 0.25], ["P", "8f", 0.1372, 0.052, 0.1595], ["P", "8f", 0.1459, 0.3504, 0.597], ["O", "8f", 0.0647, 0.0028, 0.2025], ["O", "8f", 0.0698, 0.4167, 0.416], ["O", "8f", 0.1128, 0.2165, 0.0428], ["O", "8f", 0.128, 0.3842, 0.7303], ["O", "8f", 0.1563, 0.1257, 0.579], ["O", "8f", 0.2451, 0.0778, 0.3423]], "relaxed_in": "r²SCAN", "starting_structure": "a measured one from the Crystallography Open Database", "slab": {"atoms": 108, "thickness_A": 23.2, "surface_cell": {"a": 7.01, "b": 8.85, "gamma": 113.4}}}, "ground_state": {"method": "r²SCAN", "program": "our DFT code", "energy_above_hull_meV_per_atom": 0, "magnetic_order_without_4f_moments": "none"}, "notes_on_the_results": {"notes": ["The gap is wider than any in our tests, so the band edges may be off by more than in those.", "Another cut of this face gives 0.78 J/m²."]}, "run_times": {"this_property": ["The learned potential PET-OMat, first guess at the structure, which DFT may not use (36 atoms): 9 s on 4 vCPUs (AMD EPYC).", "The learned potential PET-OMat, screening and relaxations of candidate slabs, 4 runs: from 3.0 min (at most 128 atoms, 1 face) to 17 min (at most 128 atoms, 12 faces) on 16 vCPUs (AMD EPYC), summing to 34 min.", "Our DFT code, r²SCAN relaxation in a fixed cell, 8 runs (cell with vacuum): from 39 s (72 atoms, 6 k-points, 7 steps) to 1.9 min (108 atoms, 6 k-points, 8 steps) on 16 vCPUs, summing to 9.9 min.", "Our DFT code, r²SCAN single point, 15 runs: from 10 s (72 atoms, 4 k-points, cell with vacuum) to 61 s (108 atoms, 9 k-points, cell with vacuum) on 16 vCPUs, summing to 6.5 min.", "Our DFT code, r²SCAN single point with band energies, 4 runs (108 atoms, 9 k-points, bands at 20 k-points, cell with vacuum): 83 s to 2.1 min each on 16 vCPUs (Intel Xeon), summing to 6.9 min.", "Our DFT code, r²SCAN single point with band energies, 2 runs (36 atoms, bands at 1 k-point): 23 s (3×3×3 k-mesh) and 26 s (16 k-points) on 4 vCPUs (Intel Xeon).", "Our DFT code, HSE06 single point with band energies (36 atoms, 16 k-points, bands at 1 k-point): 3.6 min on 16 vCPUs (Intel Xeon).", "Our DFT code, HSE06 single point, 4 runs (72 atoms, 4 k-points, cell with vacuum): 28 to 99 min each on 16 vCPUs (Intel Xeon), summing to 5.0 h.", "Together these used 97 vCPU-hours.", "These runs were for 4 cuts of its faces together."]}}